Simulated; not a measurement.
{"formula": "Cd2OTe", "space_group": "I-42d", "property": "electronic permittivity and Born charges", "method": {"name": "HSE06 perturbation theory, with the ions held, on the structure from r²SCAN", "program": "dft", "known_error": "In our tests of HSE06 on 19 crystals without moments, the electronic permittivity was typically 2% from the measured one, and at worst 35% too low."}, "notes": ["The structure's stability wasn't tested in HSE06.", "The remaining notes are on the crystal's structure and ground state.", "The gap of an oxide of Zn, Cd, In or tetravalent Sn in r²SCAN is often half the real one."], "caution": "Some of these results are doubtful; see the notes after them.", "values": {"electronic_permittivity": null, "refractive_index": null, "principal_refractive_indices": null, "birefringence": null, "reflectance_below_the_gap": null, "electronic_polarisability_Å3_per_formula_unit": null, "electronic_permittivity_tensor": null, "born_charges_e": null}, "structure": {"cell": {"a": 5.796, "c": 11.328}, "sites": [["Cd", "8d", 0.1557, 0.25, 0.125], ["O", "4a", 0, 0, 0], ["Te", "4b", 0, 0, 0.5]], "relaxed_in": "r²SCAN", "starting_structure": "a calculated one from the Alexandria database"}, "ground_state": {"method": "r²SCAN", "program": "dft", "energy_above_hull_meV_per_atom": 125, "magnetic_order": "none"}, "notes_on_the_results": {"notes": ["The numbers that follow are only as calculated, and are too unsure to count as results. The response to a field didn't converge with the k-points of our usual mesh, and no finer one was run. The DFT code puts the error of ε∞ at 4.7.", "Electronic permittivity ε∞, with the ions held: 7.10 in the plane of a and b and 7.44 along c, with a mean of 7.21. Well below the gap and above the vibrations, the mean gives a refractive index of 2.685, and the birefringence is 0.063, with the higher index for a field along c.", "Born charges in e, as means over directions: Cd +2.52 (principal values +2.29, +2.49 and +2.78), O −3.08, Te −1.96 (principal values −2.11, −2.11 and −1.65).", "Where the gap without exact exchange is narrow or closed, as it is here, HSE06's electronic permittivity can be far off.", "Spin–orbit coupling closes the gap in r²SCAN, so these values, which leave it out, may be far off.", "The remaining notes are on the crystal's structure and ground state.", "Spin–orbit coupling takes the ground state's density of states at the Fermi level from 0.00 to 0.05 per eV per atom."]}, "run_times": {"this_property": ["HSE06 single point (8 atoms, 75 k-points): 22 s on 16 vCPUs (AMD EPYC).", "HSE06 DFPT permittivity and Born charges with their ground state (8 atoms, 75 k-points, 144-point k-mesh for the field's response in a reduced basis, 2×2×2 k-mesh for the exact exchange in that response): 43 min on 32 vCPUs (Intel Xeon).", "Together these used 23 vCPU-hours."]}}